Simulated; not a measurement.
{"formula": "TaNb5W4", "space_group": "P4/mmm", "property": "relaxed structure and formation energy", "method": {"name": "r²SCAN", "program": "dft", "known_error": "On alloys and other crystals with few anions or none in our tests, it missed measured formation enthalpies by 0.05 eV per atom and volumes by 1.5% on average. Its competing phases and elements may have used any of our builds. Put on one zero, their energies agreed within 0.13 meV per atom in nine of ten, but about one magnetic run in fifty ended in another state."}, "notes": ["A learned potential took the relaxation's first steps, and DFT finished it. No distortion of lower symmetry was looked for, except any that an order of spins or orbitals brings, so the crystal may be unstable against one.", "The values with spin–orbit coupling rest on a further run, with no atom moved. All the others leave it out.", "The hull is built from a list of measured and predicted phases of these elements, in the same method. Most of those were relaxed by a learned potential and then loosely by DFT, which in a few left the potential's cell as it was.", "In our tests the cohesive energies of 22 transition metals missed by 0.4 eV per atom on average, and a compound carries its elements' errors in proportion.", "The states at the Fermi level are averaged over about 0.1 eV.", "A label such as Nb1 counts that element's sites, in the structure's order.", "The formation energy is relative to bcc Ta, bcc Nb and bcc W.", "Our list of phases has no other structure of this formula, so none was compared."], "structure": {"cell": {"a": 3.238, "c": 16.256}, "sites": [["Ta", "1a", 0, 0, 0], ["Nb", "1d", 0.5, 0.5, 0.5], ["Nb", "2h", 0.5, 0.5, 0.1054], ["Nb", "2h", 0.5, 0.5, 0.3023], ["W", "2g", 0, 0, 0.202], ["W", "2g", 0, 0, 0.4009]], "relaxed_in": "r²SCAN", "before_relaxation": {"source": "a calculated one from the Alexandria database", "space_group": "P4/mmm", "cell": {"a": 3.249, "c": 16.36}, "sites": [["Ta", "1a", 0, 0, 0], ["Nb", "1d", 0.5, 0.5, 0.5], ["Nb", "2h", 0.5, 0.5, 0.1049], ["Nb", "2h", 0.5, 0.5, 0.3021], ["W", "2g", 0, 0, 0.2018], ["W", "2g", 0, 0, 0.4009]]}}, "values": {"formation_energy_eV_per_atom": -0.024, "energy_above_hull_meV_per_atom": 35, "cohesive_energy_eV_per_atom": 7.22, "band_gap_eV": 0.0, "states_at_fermi_level_per_eV_per_atom": 0.84, "unenhanced_sommerfeld_coefficient_mJ_per_K2_per_mol_of_atoms": 1.97, "density_g_per_cm3": 13.45, "volume_Å3_per_atom": 17.04, "magnetic_order": "none", "formation_energy_with_spin_orbit_eV_per_atom": -0.015, "band_gap_with_spin_orbit_eV": 0.0, "states_at_fermi_level_with_spin_orbit_per_eV_per_atom": 0.84, "dimensions_of_bonding": 3, "is_polar": false, "nearest_neighbours_Å": {"Nb–W": 2.78, "Ta–Nb": 2.86}, "neighbours": {"Ta": "8 Nb at 2.86 Å, 4 Ta at 3.24 Å and 2 W at 3.28 Å", "Nb1": "8 W at 2.80 Å and 6 Nb (2 at 3.21 and 4 at 3.24 Å)", "Nb2": "4 W at 2.78 Å, 4 Ta at 2.86 Å and 6 Nb (1 at 3.20, 4 at 3.24 and 1 at 3.43 Å)", "Nb3": "8 W (4 at 2.80 and 4 at 2.81 Å) and 6 Nb (1 at 3.20, 1 at 3.21 and 4 at 3.24 Å)", "W1": "8 Nb (4 at 2.78 and 4 at 2.81 Å), 5 W (1 at 3.23 and 4 at 3.24 Å) and 1 Ta at 3.28 Å", "W2": "8 Nb at 2.80 Å and 6 W (1 at 3.22, 1 at 3.23 and 4 at 3.24 Å)"}, "lowest_mixture_of_other_formulas": [{"formula": "NbW", "space_group": "Fd-3m", "share_of_atoms": 0.4, "formation_energy_eV_per_atom": -0.058, "structure_is_from": "OQMD"}, {"formula": "TaW2", "space_group": "I4/mmm", "share_of_atoms": 0.3, "formation_energy_eV_per_atom": -0.119, "structure_is_from": "OQMD"}, {"formula": "Nb", "share_of_atoms": 0.3}], "energy_above_that_mixture_meV_per_atom": 35}, "notes_on_the_results": {"notes": ["No lower state came from starting with parallel or opposed spins."]}, "run_times": {"relaxation_and_ground_state": ["The learned potential PET-MAD, first guess at the structure, which DFT may not use (10 atoms): 12 s on 4 vCPUs (AMD EPYC).", "r²SCAN single point, 7 runs (10 atoms): from 9 s (256 k-points, light settings) to 24 s (256 k-points, spin-polarised, light settings) on 4 vCPUs (AMD EPYC), summing to 1.8 min.", "r²SCAN single point, 4 runs (20 atoms, 128 k-points, spin-polarised, light settings): 14 to 20 s each on 16 vCPUs (AMD EPYC), summing to 62 s.", "r²SCAN relaxation (10 atoms, 256 k-points, 5 steps): 8 s on 16 vCPUs (AMD EPYC).", "r²SCAN single point with band energies (10 atoms, 288 k-points, bands at 141 k-points): 11 s on 16 vCPUs (AMD EPYC).", "r²SCAN single point with density of states (10 atoms, 100 k-points, 800-point k-mesh for the density of states): 16 s on 4 vCPUs (AMD EPYC).", "r²SCAN+SOC single point with density of states (10 atoms, 100 k-points, 800-point k-mesh for the density of states): 28 s on 16 vCPUs (AMD EPYC).", "Together these used 38 vCPU-minutes."]}}